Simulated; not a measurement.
{"material": "amorphous Si₅₅Ca₃₆Mg₉ oxide", "family": "silicate glasses and oxynitrides", "design": {"base": "Si", "second": "Mg", "second_percent": 9, "third": "Ca", "third_percent": 36, "fourth": null, "fourth_percent": 0, "nitrogen": 0}, "nominal_atomic_percent": {"Ca": 14.12, "Mg": 3.53, "O": 60.78, "Si": 21.57}, "method": "One cell of this glass, which learned potentials quenched from the melt and DFT then relaxed. One cell's values scatter about the glass's. Springs kept the hot anions from pairing. So fast a quench leaves more disorder than a real glass has, and the composition may really crystallise or unmix. VASP then calculated the cells in r²SCAN+rVV10 at one k-point, without spin. A learned potential proposes how the ions follow a strain or a field, and directions in which it slides are pinned. That can leave one cell's modulus a fifth too high. The moduli are Voigt's averages, an upper bound. Neighbours are counted within 1.32 times the cation's usual distance to its three nearest anions, and their means are over the cations. The mean bond length averages each kind of bond's median. The formation energy is from the elements' crystals and molecules, with no correction. The electrons' responses are plain r²SCAN's. The spectrum is of independent electrons on a finer mesh, with the empty bands raised by HSE06's shift. Tauc's line is fitted where α is 30,000 to 200,000 per cm, and no gap is given where it ends well below the cells' lowest transitions. The index is at 633 nm, from ε∞ in a finite field, with that spectrum's dispersion.", "check_against_measurements": {"summary": "Against measurements on dense films and bulk glasses of oxides and oxynitrides, this method's mean error, and its root-mean-square error in a change, were: density 1% low and 5% (45 cases); Young's modulus 18% low and 21% (29 cases); index 1% high and 3% (34 cases); dielectric constant κ 3% low and 37% (76 cases); Tauc gap 13% low and 23% (31 cases, and 1 with no value). Over amorphous materials of all sorts, they were 1% high and 2% for 50 bond lengths, and 1% high and 13% for 53 coordination numbers. No formation energy or thermal conductivity was compared.", "properties": {"density": {"bar": "met", "least_change_taken_as_resolved": "12%"}, "Young's modulus": {"bar": "missed, with an error in a change of 21% (23% among films), against a bar of 11% and 64% for predicting no change", "least_change_taken_as_resolved": "26%"}, "refractive index": {"bar": "missed, with an error in a change of 4.1% among films, against a bar of 3.5% and 19% for predicting no change", "least_change_taken_as_resolved": "7%"}, "dielectric constant κ": {"bar": "missed, with an error in a change of 37% (45% among films), against a bar of 15% and 90% for predicting no change", "least_change_taken_as_resolved": "57%"}, "Tauc gap": {"bar": "missed, with an error in a change of 23%, against a bar of 9% and 39% for predicting no change", "least_change_taken_as_resolved": "26%"}, "mean bond length": {"bar": "missed, with an error in a change of 2.7% among films, against a bar of 2% and 22% for predicting no change", "least_change_taken_as_resolved": "4%"}, "mean coordination number": {"bar": "missed, with an error in a change of 13% (15% among films), against a bar of 10% and 69% for predicting no change", "least_change_taken_as_resolved": "17%"}}}, "atoms_in_the_cell": {"Ca": 14, "Mg": 3, "O": 61, "Si": 22}, "density_g_per_cm3": 2.794, "youngs_modulus_gpa": 76.607, "mean_coordination": 4.821, "mean_bond_length_angstrom": 2.014, "formation_energy_ev_per_atom": -3.124, "static_dielectric_constant": 8.761, "refractive_index": 1.626, "tauc_gap_ev": 6.073, "bulk_modulus_gpa": 55.993, "shear_modulus_gpa": 30.113, "electronic_dielectric_constant": 2.6, "hse06_gap_between_levels_at_gamma_ev": 4.413, "failures": [], "structure_from_the_learned_potential": {"cubic_cell_side_angstrom": 11.01, "positions_angstrom": {"Ca": [[9.442, 6.163, 8.104], [6.676, 10.953, 2.855], [9.335, 1.542, 4.982], [4.247, 2.242, 0.558], [2.122, 0.868, 3.761], [0.175, 9.92, 6.116], [1.02, 6.712, 4.353], [1.856, 3.704, 7.287], [6.955, 4.792, 10.245], [5.659, 1.757, 6.718], [3.772, 8.694, 4.637], [4.435, 7.78, 8.775], [5.517, 5.793, 5.54], [10.115, 2.018, 8.236]], "Mg": [[2.714, 4.014, 3.159], [8.979, 1.676, 0.807], [5.052, 5.734, 2.487]], "O": [[2.276, 0.816, 10.603], [10.89, 2.963, 5.991], [8.327, 8.837, 3.156], [10.238, 8.05, 4.924], [8.109, 3.869, 3.611], [1.902, 4.562, 5.109], [10.991, 10.951, 4.136], [8.425, 3.482, 0.91], [9.261, 10.975, 7.003], [4.79, 4.184, 3.928], [4.749, 6.909, 3.933], [2.27, 8.309, 2.988], [6.745, 5.272, 1.673], [0.984, 2.82, 3.531], [6.034, 2.692, 10.156], [10.511, 1.376, 10.619], [1.002, 9.746, 9.881], [5.808, 9.767, 4.666], [3.776, 6.883, 0.985], [9.855, 7.087, 1.654], [5.772, 1.608, 4.501], [9.162, 0.896, 2.626], [4.844, 5.833, 9.835], [10.946, 5.117, 0.217], [6.103, 4.082, 7.052], [5.976, 8.805, 10.224], [0.801, 0.671, 1.781], [1.307, 7.445, 0.689], [8.459, 4.167, 8.484], [5.227, 0.307, 10.103], [8.386, 5.014, 6.06], [1.993, 5.736, 2.532], [7.779, 8.363, 5.786], [5.318, 8.021, 6.694], [2.397, 5.069, 10.288], [7.421, 0.659, 0.412], [3.041, 10.568, 8.267], [7.552, 0.958, 8.803], [8.262, 6.469, 4.021], [10.427, 4.928, 4.29], [3.544, 9.44, 10.481], [2.534, 10.717, 5.663], [5.099, 10.221, 1.523], [6.623, 10.348, 7.084], [0.598, 3.549, 9.137], [0.61, 5.78, 7.267], [1.47, 2.962, 0.573], [8.032, 2.392, 6.522], [0.926, 0.819, 7.442], [4.141, 4.393, 1.1], [7.739, 6.908, 9.514], [0.047, 8.286, 7.784], [8.145, 8.706, 0.523], [10.516, 7.415, 10.067], [2.108, 7.752, 6.084], [2.033, 7.508, 8.808], [3.36, 1.921, 6.996], [10.308, 9.657, 1.748], [8.265, 9.419, 8.972], [6.241, 2.681, 2.228], [3.726, 2.154, 2.816]], "Si": [[6.321, 9.107, 6.01], [10.915, 6.688, 0.501], [2.416, 7.163, 1.896], [0.653, 8.299, 9.33], [7.413, 3.878, 2.064], [10.517, 0.008, 2.609], [6.632, 1.213, 10.159], [1.295, 7.196, 7.307], [5.143, 2.664, 3.489], [5.043, 9.94, 10.998], [0.91, 1.436, 0.334], [2.467, 0.573, 7.039], [7.693, 3.848, 7.091], [2.478, 10.443, 9.765], [8.707, 7.961, 4.52], [1.065, 4.163, 10.521], [8.82, 5.038, 4.478], [7.579, 8.394, 10.047], [9.136, 8.555, 1.758], [8.002, 10.641, 7.927], [0.538, 3.752, 4.749], [3.809, 5.513, 11.005]]}}, "structure_relaxed_by_dft": {"cubic_cell_side_angstrom": 10.981, "positions_angstrom": {"Ca": [[9.399, 6.17, 8.054], [6.656, 10.923, 2.852], [9.293, 1.522, 4.973], [4.22, 2.247, 0.534], [2.137, 0.864, 3.75], [0.193, 9.902, 6.113], [1.042, 6.69, 4.354], [1.823, 3.657, 7.251], [6.939, 4.778, 10.206], [5.651, 1.758, 6.701], [3.758, 8.697, 4.628], [4.415, 7.774, 8.743], [5.468, 5.78, 5.528], [10.065, 2.019, 8.23]], "Mg": [[2.714, 4.009, 3.097], [8.949, 1.664, 0.802], [5.052, 5.752, 2.471]], "O": [[2.279, 0.82, 10.563], [10.859, 2.94, 5.945], [8.311, 8.829, 3.17], [10.23, 8.023, 4.926], [8.096, 3.857, 3.586], [1.907, 4.542, 5.086], [10.975, 10.918, 4.131], [8.405, 3.472, 0.879], [9.243, 10.939, 6.974], [4.79, 4.181, 3.913], [4.704, 6.901, 3.922], [2.249, 8.318, 2.981], [6.738, 5.277, 1.66], [0.993, 2.814, 3.482], [6.008, 2.685, 10.119], [10.48, 1.366, 10.591], [0.981, 9.727, 9.862], [5.807, 9.748, 4.656], [3.768, 6.89, 0.974], [9.823, 7.056, 1.68], [5.771, 1.602, 4.49], [9.146, 0.894, 2.62], [4.829, 5.823, 9.799], [10.91, 5.092, 0.231], [6.085, 4.08, 7.024], [5.956, 8.778, 10.199], [0.817, 0.664, 1.775], [1.294, 7.443, 0.674], [8.446, 4.159, 8.462], [5.204, 0.299, 10.084], [8.383, 4.988, 6.038], [1.979, 5.741, 2.509], [7.775, 8.348, 5.797], [5.301, 7.995, 6.673], [2.379, 5.076, 10.258], [7.385, 0.647, 0.43], [3.039, 10.51, 8.243], [7.555, 0.953, 8.798], [8.235, 6.46, 4.018], [10.411, 4.924, 4.262], [3.523, 9.4, 10.47], [2.529, 10.688, 5.65], [5.069, 10.179, 1.544], [6.601, 10.317, 7.087], [0.592, 3.53, 9.109], [0.597, 5.754, 7.245], [1.481, 2.957, 0.569], [8.005, 2.374, 6.516], [0.938, 0.831, 7.446], [4.119, 4.396, 1.108], [7.707, 6.881, 9.475], [0.038, 8.258, 7.771], [8.117, 8.67, 0.533], [10.456, 7.387, 10.053], [2.123, 7.726, 6.088], [2.019, 7.482, 8.808], [3.369, 1.913, 6.994], [10.287, 9.626, 1.737], [8.261, 9.388, 8.96], [6.23, 2.68, 2.207], [3.726, 2.148, 2.797]], "Si": [[6.308, 9.082, 6.006], [10.876, 6.664, 0.514], [2.407, 7.176, 1.883], [0.633, 8.271, 9.33], [7.4, 3.875, 2.042], [10.503, 0.004, 2.602], [6.608, 1.205, 10.137], [1.292, 7.168, 7.302], [5.141, 2.66, 3.475], [5.021, 9.903, 0.004], [0.915, 1.431, 0.329], [2.474, 0.565, 7.034], [7.676, 3.841, 7.07], [2.465, 10.403, 9.744], [8.695, 7.943, 4.526], [1.059, 4.155, 10.489], [8.803, 5.025, 4.455], [7.556, 8.364, 10.023], [9.111, 8.529, 1.766], [7.992, 10.607, 7.914], [0.543, 3.737, 4.708], [3.792, 5.513, 10.972]]}}, "run_times": ["melt and quench on the learned potential PET-MAD-S 1.6, 6 runs (97 to 102 atoms): 3,688 to 5,513 s each on 4 vCPUs (Intel Xeon).", "r²SCAN+rVV10 relaxation in VASP, 6 runs (97 to 102 atoms): 256 to 599 s each on 16 vCPUs (AMD EPYC, Intel Xeon).", "r²SCAN response to a field in VASP, 4 runs (97 to 102 atoms): 799 to 5,297 s each on 16 vCPUs (AMD EPYC, Intel Xeon).", "r²SCAN+rVV10 force constants in VASP, 4 runs (97 to 102 atoms): 527 to 873 s each on 16 vCPUs (AMD EPYC, Intel Xeon).", "r²SCAN+rVV10 elastic constants in VASP, 6 runs (97 to 102 atoms): 700 to 1,202 s each on 16 vCPUs (AMD EPYC, Intel Xeon).", "HSE06 levels in VASP, 4 runs (97 to 102 atoms): 145 to 299 s each on 16 vCPUs (AMD EPYC, Intel Xeon).", "r²SCAN optical spectrum in VASP, 4 runs (97 to 102 atoms): 376 to 685 s each on 16 vCPUs (AMD EPYC, Intel Xeon)."]}